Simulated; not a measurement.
{"reaction": "GaF3(PMe3) → GaF3 + PMe3", "what": "Loss of PMe3 from trifluoro(trimethylphosphine)gallium as a neutral molecule, in the gas", "ligands": {"PMe3": "trimethylphosphine"}, "about": "Each species is calculated as one uncharged molecule in vacuum, in its lowest form found, whatever its form in a real solid, liquid or vapour. Molecules are chosen to fill series, and some have never been made.", "series": ["Loss of PMe3 from MF3(PMe3) as a neutral molecule, in the gas", "Loss of L from GaF3L as a neutral molecule, in the gas", "Loss of PMe3 from Ga(PMe3)Z3 as a neutral molecule, in the gas"], "method": {"program": "The DFT code, in Gaussian basis sets, with all electrons and scalar relativity (X2C).", "structures": "Shapes, conformers and spins were searched with the learned potential OrbMol-v2. The lowest few of each spin were then relaxed in PBE0-D3(BJ), which also gave the harmonic vibrations. That used x2c-TZVPPall on C and H, and the energies' basis on other atoms.", "energies": "Single points on those structures, each with a search for lower electronic states, in x2c-TZVPPall (quadruple zeta from K on) with added diffuse functions, and with no counterpoise correction. Open shells are unrestricted, and so is a singlet where that lowers it. Each species has the spin that is lowest in ωB97M-V, which is the main method. ωB97M(2) is a double hybrid.", "CCSD(T)": "On restricted Hartree–Fock orbitals, in x2c-TZVPPall, plus MP2's change on going to x2c-QZVPPall with added diffuse functions. Hf to Hg instead have cc-pwCVTZ-PP and cc-pwCVQZ-PP, with core potentials. The valence is correlated, with any shells just under it, and the rest is frozen. It isn't extrapolated to a complete basis.", "thermal_terms": "An ideal gas at 1 bar, of rigid rotors with PBE0-D3(BJ)'s unscaled harmonic vibrations. The entropy of modes under about 100 cm⁻¹ is damped by Grimme's formula. Only one conformer counts, so entropies and free energies of floppy molecules are rough. All the methods share these terms, and the spin–orbit shift.", "charges_and_bond_orders": "Intrinsic charges and spin populations come from the DFT code's own form of intrinsic atomic orbitals, and bond orders are Wiberg–Mayer indices in similar orbitals.", "spin_orbit_coupling": "Only degenerate radicals' first-order lowering is counted, from their PBE0 orbitals, or for a free atom from the DFT code's built-in PBE atom."}, "check_against_measurements": "On 25 measured binding enthalpies of neutral ligands (mostly CO on transition metals, and amines and ethers on group 13), ωB97M-V is off by a mean of 13 kJ/mol (12%), and misses the marks that were set beforehand. Its changes between like molecules are 52% off, and 23 of the 27 clear ones have the right sign. The other methods' mean errors are PBE0-D3(BJ) 14% (a miss), r²SCAN-D4 17% (a miss), ωB97M(2) 27% (a miss), CCSD(T) 9.9% on 18. CCSD(T)'s leaves out 2 cases with a free Cu atom or opposed spins, withheld by a rule made after this check showed that such values can be far off.", "check_of_the_search": "Of 139 random reactions that were searched again, with 2.5 times the effort and other random starts, 0 of 263 species and 2 of 32 saddles came out over 4 kJ/mol lower. The largest fall in a barrier was 41 kJ/mol (13%). The reaction enthalpies moved by a mean of 0.1 kJ/mol (0.04%). That leaves out 1 whose repeat hadn't ended.", "products_less_reactants": {"enthalpy_at_298_K_kJ_per_mol": {"ωB97M-V": 156.2, "PBE0-D3(BJ)": 166.2, "r²SCAN-D4": 168.2, "ωB97M(2)": 157.6, "CCSD(T)": 156.9}, "agreement": "The 5 values agree on its sign. They span 12 kJ/mol, or 8% of ωB97M-V's.", "its_parts_kJ_per_mol": {"ωB97M-V electronic energy": 163.2, "spin–orbit shift": 0.0, "PBE0-D3(BJ) zero-point energy": -5.1, "heating to 298 K": -1.9}, "PBE0-D3(BJ)_entropy_at_298_K_J_per_mol_K": 145, "ωB97M-V_Gibbs_energy_at_1_bar_kJ_per_mol": {"298 K": 113, "500 K": 81, "700 K": 49}, "D3(BJ)_dispersion's_part_of_PBE0's_value_kJ_per_mol": 12.4}, "the_broken_bond_in_PBE0-D3(BJ)": {"ligand": "PMe3", "distances_Å": {"Ga–P": 2.386}, "bond_order": 0.64, "relaxed_force_constant_N_per_m": 117, "ligand's_intrinsic_charge_e": 0.5, "ligand's_Bader_charge_e": 0.34, "electronic_energy_to_part_the_unrelaxed_fragments_kJ_per_mol": 237, "their_relaxation_afterwards_kJ_per_mol": {"the rest": -43, "the ligand": -21}}, "ceilings_on_the_rate": {"method": "A rough ceiling, as no path was searched: the equilibrium constant, times the rate at which the two products would rejoin if every collision of hard spheres 5 Å across did so, and at most kT/h. A barrier to rejoining, a change of spin or the need to line up makes the real rate lower, perhaps by powers of ten. It's the forward rate alone, in the high-pressure limit, so a small molecule at a reactor's pressure can be far slower, and a surface far faster. The rates aren't checked against measurements, and an error of 10 kJ/mol changes one 8-fold at 300 °C. The methods share their entropies, whose error can be tenfold too, and isn't in the spread.", "200 °C": {"log10_of_the_rate_per_s": {"ωB97M-V": 0.4, "PBE0-D3(BJ)": -0.7, "r²SCAN-D4": -1.0, "ωB97M(2)": 0.2, "CCSD(T)": 0.3}, "spread_across_methods_in_powers_of_ten": 1.3, "in_ωB97M-V": {"set_by": "the products' parting", "ΔH_kJ_per_mol": 153, "log10_of_the_prefactor_of_exp(−ΔH/RT)_per_s": 17.3}}, "300 °C": {"log10_of_the_rate_per_s": {"ωB97M-V": 3.4, "PBE0-D3(BJ)": 2.5, "r²SCAN-D4": 2.3, "ωB97M(2)": 3.3, "CCSD(T)": 3.3}, "spread_across_methods_in_powers_of_ten": 1.1, "in_ωB97M-V": {"set_by": "the products' parting", "ΔH_kJ_per_mol": 152, "log10_of_the_prefactor_of_exp(−ΔH/RT)_per_s": 17.2}}, "400 °C": {"log10_of_the_rate_per_s": {"ωB97M-V": 5.5, "PBE0-D3(BJ)": 4.8, "r²SCAN-D4": 4.6, "ωB97M(2)": 5.4, "CCSD(T)": 5.5}, "spread_across_methods_in_powers_of_ten": 0.9, "in_ωB97M-V": {"set_by": "the products' parting", "ΔH_kJ_per_mol": 150, "log10_of_the_prefactor_of_exp(−ΔH/RT)_per_s": 17.2}}}, "species": [{"species": "GaF3(PMe3)", "name": "trifluoro(trimethylphosphine)gallium", "formula": "C3H9F3GaP", "spin": "singlet", "starts_relaxed": {"by the learned potential": 32, "by DFT, until clearly higher": 2}, "in_PBE0-D3(BJ)": {"bonds_to_the_centre": [{"ligand": "F", "count": 3, "distances_Å": {"Ga–F": 1.761}, "bond_order": 0.63, "relaxed_force_constant_N_per_m": 342, "ligand's_intrinsic_charge_e": -0.59}, {"ligand": "PMe3", "count": 1, "distances_Å": {"Ga–P": 2.386}, "bond_order": 0.64, "relaxed_force_constant_N_per_m": 117, "ligand's_intrinsic_charge_e": 0.5}], "angles_degrees": {"F–Ga–F": [115], "F–Ga–P": [103]}, "centre's_charge_e": {"intrinsic": 1.27, "Bader": 1.92}, "dipole_moment_D": 8.85, "highest_filled_level_eV": -8.56, "orbital_gap_eV": 7.84, "zero_point_energy_kJ_per_mol": 317.0, "entropy_at_298_K_J_per_mol_K": 462, "strongest_harmonic_infrared_bands_[cm⁻¹,km/mol]": [[218, 105], [618, 60], [668, 194], [972, 64], [988, 54]], "atoms_Å": "Ga 0.000 0.000 0.000; F -1.393 -0.283 1.040; F -0.286 1.115 -1.333; F 1.523 0.240 0.852; C 1.645 -2.054 -2.303; P 0.303 -2.100 -1.092; C -1.178 -2.627 -1.985; C 0.703 -3.424 0.071; H 2.572 -1.784 -1.794; H 1.765 -3.020 -2.795; H 1.425 -1.286 -3.045; H -1.427 -1.873 -2.732; H -2.007 -2.699 -1.281; H -1.022 -3.590 -2.472; H 0.844 -4.374 -0.446; H 1.614 -3.159 0.608; H -0.107 -3.517 0.794"}}, {"species": "GaF3", "name": "gallium trifluoride", "formula": "F3Ga", "spin": "singlet", "starts_relaxed": {"by the learned potential": 16, "by DFT, until clearly higher": 3}, "in_PBE0-D3(BJ)": {"bonds_to_the_centre": [{"ligand": "F", "count": 3, "distances_Å": {"Ga–F": 1.715}, "bond_order": 0.74, "relaxed_force_constant_N_per_m": 473, "ligand's_intrinsic_charge_e": -0.54}], "angles_degrees": {"F–Ga–F": [120]}, "centre's_charge_e": {"intrinsic": 1.61, "Bader": 2.08}, "dipole_moment_D": 0.01, "highest_filled_level_eV": -11.87, "orbital_gap_eV": 9.35, "zero_point_energy_kJ_per_mol": 16.5, "entropy_at_298_K_J_per_mol_K": 292, "strongest_harmonic_infrared_bands_[cm⁻¹,km/mol]": [[185, 59], [200, 58], [757, 224]], "atoms_Å": "Ga 0.000 0.000 0.000; F 0.340 1.024 -1.333; F 1.216 -0.320 1.166; F -1.557 -0.701 0.165"}}, {"species": "PMe3", "name": "trimethylphosphine", "formula": "C3H9P", "smiles": "CP(C)C", "spin": "singlet"}], "run_times": ["search over shapes, conformers and spins, with the learned potential OrbMol-v2, 3 runs (4 to 17 atoms): 17 to 58 s each on 4 vCPUs (AMD EPYC).", "PBE0-D3(BJ) relaxations and vibrations, in the DFT code (17 atoms): 253 s on 8 vCPUs (AMD EPYC).", "single points in four functionals, with PBE0's charges and bond orders, in the DFT code (17 atoms): 110 s on 8 vCPUs (AMD EPYC).", "PBE0-D3(BJ) relaxations and vibrations, in the DFT code, 2 runs (4 to 13 atoms): 23 to 49 s each on 4 vCPUs (AMD EPYC).", "single points in four functionals, with PBE0's charges and bond orders, in the DFT code, 2 runs (4 to 13 atoms): 14 to 56 s each on 4 vCPUs (AMD EPYC).", "CCSD(T) in a triple-zeta basis, and MP2 in a quadruple-zeta one, in the DFT code, 2 runs (13 to 17 atoms): 18 to 434 s each on 16 vCPUs (AMD EPYC).", "CCSD(T) in a triple-zeta basis, and MP2 in a quadruple-zeta one, in the DFT code (4 atoms): 7 s on 8 vCPUs (AMD EPYC).", "PBE0-D3(BJ) single points of the two unrelaxed fragments, in the DFT code (4 atoms): 8 s on 4 vCPUs (AMD EPYC)."]}